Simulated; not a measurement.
{"material": "Cu(001) on WSi₂(001) (molybdenum disilicide structure)", "family": "metal films on silicides and a germanide", "design": {"metal": "Cu(001)", "substrate": "WSi2(001)"}, "interface": "Cu(001) on WSi₂(001) (molybdenum disilicide structure)", "metal_structure": "fcc", "model": "A clean film on a clean face, at 0 K. It is strained to a common cell with at least six of its atoms to a layer, and never to a smaller one or a multiple of that, even where the two lattices match, so it usually meets the face at many different sites. The work of adhesion is the work to part them, or twice the metal's surface energy if that is less. The contact angle follows from it by the Young–Dupré equation.", "method": "r²SCAN+rVV10 with PAW at 450 eV, in the DFT code. The learned potential PET-MAD searched for the face's reconstruction and the film's placing, and DFT relaxed the lowest that it found, with the ceramic's lower half held and the film's outer layers rigid. There is no dipole correction. Each material's crystal and surface energy, and an insulator's band edges, were calculated once beforehand, and aren't among this design's timed runs.", "check_against_measurements": {"summary": "No measurement of wetting was found for these crystals, so the values are unchecked. On insulating oxides and halides, the same method's changes were 0.73 J/m² off, against 0.84 for predicting none.", "properties": {}}, "caution": "Some of these results are doubtful; see the notes after them.", "work_of_adhesion_J_per_m2": 3.46, "work_to_part_J_per_m2": 3.46, "work_to_part_before_sides_relax_J_per_m2": 3.91, "work_to_part_by_PET_MAD_J_per_m2": 2.62, "given_back_as_sides_relax_J_per_m2": {"film": 0.39, "ceramic": 0.06}, "contact_angle_degrees": 45, "metal_surface_energy_J_per_m2": 2.02, "ceramic_surface_energy_mean_of_both_faces_J_per_m2": 2.97, "first_layer_above_highest_ceramic_atom_angstrom": 1.56, "first_layer_to_nearest_ceramic_atom": {"Cu–Si": {"least_angstrom": 2.25, "mean_angstrom": 2.29, "film_atoms": 8, "film_atoms_near_the_least": 8, "near_means_within_angstrom": 0.35}, "Cu–W": {"least_angstrom": 3.13, "mean_angstrom": 3.14, "film_atoms": 8, "film_atoms_near_the_least": 8, "near_means_within_angstrom": 0.35}}, "in_the_top_angstrom_of_a_cell_of_the_bare_face": "1 Si", "area_angstrom2": 51.4, "film_principal_strains": [0.0064, 0.0064], "angle_as_laid_between_film_shortest_in_plane_bond_and_face_shortest_repeat_degrees": 18.4, "k_mesh": [4, 4, 1], "crystals": ["WSi₂ is indexed in I4/mmm, with a = 3.205 Å, c = 7.796 Å, as DFT relaxed it. It started from the Crystallography Open Database's entry 1532195, which PET-MAD relaxed first."], "structure_relaxed_by_PET_MAD": {"cell_angstrom": [[3.205, 6.411, 0.0], [-6.411, 3.205, 0.0], [0.0, 0.0, 28.479]], "elements": ["Si", "Si", "Si", "Si", "Si", "W", "W", "W", "W", "W", "Si", "Si", "Si", "Si", "Si", "Si", "Si", "Si", "Si", "Si", "W", "W", "W", "W", "W", "Si", "Si", "Si", "Si", "Si", "Si", "Si", "Si", "Si", "Si", "W", "W", "W", "W", "W", "Si", "Si", "Si", "Si", "Si", "Cu", "Cu", "Cu", "Cu", "Cu", "Cu", "Cu", "Cu", "Cu", "Cu", "Cu", "Cu", "Cu", "Cu", "Cu", "Cu", "Cu", "Cu", "Cu", "Cu", "Cu", "Cu", "Cu", "Cu", "Cu", "Cu", "Cu", "Cu", "Cu", "Cu", "Cu", "Cu"], "positions_angstrom": [[-1.603, 4.808, 5.5], [-1.603, 8.013, 5.5], [-4.808, 4.808, 5.5], [1.602, 4.808, 5.5], [-1.603, 1.603, 5.5], [-3.206, 3.206, 6.761], [-3.206, 6.411, 6.761], [-0.0, 0.0, 6.761], [-0.0, 3.206, 6.761], [-0.0, 6.411, 6.761], [-1.603, 4.808, 8.028], [-1.603, 8.014, 8.028], [-4.808, 4.808, 8.028], [1.603, 4.808, 8.028], [-1.603, 1.603, 8.028], [-3.205, 3.206, 9.328], [-3.205, 6.411, 9.328], [-0.0, 0.0, 9.328], [0.0, 3.206, 9.328], [0.0, 6.411, 9.328], [-1.603, 4.808, 10.631], [-1.603, 8.014, 10.631], [-4.808, 4.808, 10.631], [1.603, 4.808, 10.631], [-1.603, 1.603, 10.631], [-3.207, 3.203, 11.922], [-3.2, 6.414, 11.922], [0.004, -0.004, 11.921], [0.002, 3.205, 11.932], [-0.001, 6.414, 11.922], [-1.597, 4.799, 13.231], [-1.6, 8.013, 13.25], [-4.808, 4.817, 13.232], [1.597, 4.804, 13.231], [-1.592, 1.606, 13.231], [-3.204, 3.199, 14.508], [-3.204, 6.418, 14.51], [3.213, 6.413, 14.507], [0.001, 3.205, 14.544], [-0.005, 6.41, 14.509], [-1.656, 4.859, 15.741], [-1.599, 8.014, 15.841], [-4.748, 4.751, 15.742], [1.66, 4.867, 15.742], [-1.653, 1.545, 15.74], [-1.035, 9.72, 17.533], [0.112, 7.451, 17.527], [-3.289, 11.055, 17.383], [-3.302, 8.572, 17.528], [-2.157, 6.306, 17.526], [1.448, 9.703, 17.384], [-6.317, 8.174, 17.385], [-1.435, 12.734, 17.379], [0.002, 11.222, 19.302], [0.782, 8.807, 19.48], [-3.202, 12.822, 19.316], [-2.392, 10.394, 19.48], [-1.599, 8.01, 19.371], [-0.81, 5.628, 19.48], [-4.806, 9.615, 19.295], [-3.983, 7.223, 19.479], [-0.801, 9.617, 21.199], [0.001, 7.213, 21.199], [-4.006, 11.22, 21.199], [-3.205, 8.816, 21.199], [-2.403, 6.412, 21.199], [1.603, 10.418, 21.199], [-5.609, 8.014, 21.199], [-1.602, 12.021, 21.199], [0.001, 11.22, 22.979], [0.802, 8.816, 22.979], [-3.205, 12.823, 22.979], [-2.403, 10.419, 22.979], [-1.602, 8.014, 22.979], [-0.801, 5.61, 22.979], [-4.807, 9.617, 22.979], [-4.006, 7.213, 22.979]]}, "structure_relaxed_by_DFT": {"cell_angstrom": [[3.205, 6.411, 0.0], [-6.411, 3.205, 0.0], [0.0, 0.0, 28.479]], "elements": ["Si", "Si", "Si", "Si", "Si", "W", "W", "W", "W", "W", "Si", "Si", "Si", "Si", "Si", "Si", "Si", "Si", "Si", "Si", "W", "W", "W", "W", "W", "Si", "Si", "Si", "Si", "Si", "Si", "Si", "Si", "Si", "Si", "W", "W", "W", "W", "W", "Si", "Si", "Si", "Si", "Si", "Cu", "Cu", "Cu", "Cu", "Cu", "Cu", "Cu", "Cu", "Cu", "Cu", "Cu", "Cu", "Cu", "Cu", "Cu", "Cu", "Cu", "Cu", "Cu", "Cu", "Cu", "Cu", "Cu", "Cu", "Cu", "Cu", "Cu", "Cu", "Cu", "Cu", "Cu", "Cu"], "positions_angstrom": [[-1.603, 4.808, 5.5], [-1.603, 8.013, 5.5], [-4.808, 4.808, 5.5], [1.602, 4.808, 5.5], [-1.603, 1.603, 5.5], [-3.206, 3.206, 6.761], [-3.206, 6.411, 6.761], [-0.0, 0.0, 6.761], [-0.0, 3.206, 6.761], [-0.0, 6.411, 6.761], [-1.603, 4.808, 8.028], [-1.603, 8.014, 8.028], [-4.808, 4.808, 8.028], [1.603, 4.808, 8.028], [-1.603, 1.603, 8.028], [-3.205, 3.206, 9.328], [-3.205, 6.411, 9.328], [0.0, 0.0, 9.328], [0.0, 3.206, 9.328], [0.0, 6.411, 9.328], [-1.603, 4.808, 10.631], [-1.603, 8.014, 10.631], [-4.808, 4.808, 10.631], [1.603, 4.808, 10.631], [-1.603, 1.603, 10.631], [-3.21, 3.202, 11.93], [-3.202, 6.414, 11.93], [0.002, -0.005, 11.93], [-0.001, 3.205, 11.942], [-0.004, 6.415, 11.93], [-1.602, 4.788, 13.23], [-1.604, 8.013, 13.236], [-4.812, 4.826, 13.23], [1.583, 4.805, 13.23], [-1.585, 1.604, 13.23], [-3.208, 3.191, 14.51], [-3.206, 6.423, 14.511], [3.217, 6.409, 14.511], [-0.002, 3.204, 14.566], [-0.015, 6.41, 14.51], [-1.695, 4.88, 15.729], [-1.603, 8.012, 15.833], [-4.719, 4.732, 15.73], [1.674, 4.897, 15.73], [-1.678, 1.51, 15.729], [-0.993, 9.696, 17.483], [0.081, 7.399, 17.484], [-3.267, 11.065, 17.298], [-3.29, 8.621, 17.482], [-2.216, 6.325, 17.483], [1.451, 9.671, 17.295], [-6.356, 8.16, 17.296], [-1.455, 12.76, 17.298], [0.001, 11.217, 19.236], [0.785, 8.796, 19.392], [-3.206, 12.821, 19.228], [-2.386, 10.401, 19.393], [-1.603, 8.013, 19.278], [-0.818, 5.627, 19.392], [-4.807, 9.615, 19.236], [-3.989, 7.228, 19.393], [-0.8, 9.616, 21.092], [0.002, 7.212, 21.092], [-4.005, 11.219, 21.092], [-3.204, 8.815, 21.092], [-2.402, 6.411, 21.092], [1.604, 10.417, 21.092], [-5.608, 8.013, 21.092], [-1.601, 12.02, 21.092], [0.002, 11.219, 22.872], [0.803, 8.815, 22.872], [-3.204, 12.822, 22.872], [-2.402, 10.418, 22.872], [-1.601, 8.013, 22.872], [-0.8, 5.609, 22.872], [-4.806, 9.616, 22.872], [-4.005, 7.212, 22.872]]}, "notes_on_the_results": {"warnings": ["The first layer's atoms have moved sideways against one another by 0.6 Å in rms, so that layer has turned or rearranged under the rest of the film, and the results are for that structure. In PET-MAD this placing takes 2.62 J/m² to part, against a median of 2.62 for all 16."]}, "run_times": ["search of a film's placings with PET-MAD (77 atoms): 61 s on 16 vCPUs (Intel Xeon).", "r²SCAN+rVV10 relaxation of a slab, 5 runs (32 to 77 atoms): 19 to 361 s each on 16 vCPUs (AMD EPYC, Intel Xeon)."]}